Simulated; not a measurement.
{"formula": "Sc4CON2", "space_group": "I4/mmm", "property": "orbital make-up of the electronic states", "method": {"name": "r²SCAN, with Löwdin's projections of the states", "program": "our DFT code", "known_error": "In our tests on 61 crystals, our DFT code and VASP agreed within 0.05 eV on a centre and 1 point on a share nine times in ten, but another choice of orbitals often changes a share by 10 to 60% of itself, and typically moves a centre by 0.1 eV, or by 0.3 for an early metal's d and 0.7 for a metal's p."}, "notes": ["Our DFT code projects the states on free atoms' orbitals, made orthogonal by Löwdin's method, and our own script averages over energy, so counts and shares are approximate.", "A shell's centre is the mean energy of the middle 80% of its filled states, over all its element's atoms, and its marks are the means around their 10% and 90% points. Its count includes its share of the bonds, so a formally empty shell has one too.", "What a shell has below the lowest energy that is counted, as in the 2s bands of N, O and F, is left out, so its count can be short.", "Energies are from the Fermi level, and states are counted down to −12 eV. A shell may have gaps between its marks, so its centre is a mean and needn't be a level. Weight in a distant band can pull a mark far out, and the centre too.", "Densities of states are of both spins, and are converged to about 5%, except beside narrow peaks and in dips. Those at the Fermi level are averaged over about 0.1 eV, so beside a steep edge they take in its tail.", "The rest of the states lies in shells that aren't named, such as most elements' outer s, or in no orbital, as between the atoms. Most metals' empty p shells aren't projected on, so their neighbours' counts and shares take in part of that weight.", "The d shell of Sc is wide enough to take in part of the neighbours' states, so its weight in the filled states and at the Fermi level can be too high."], "caution": "The crystal's structure or ground state is in some doubt; see the notes after the results.", "structure": {"cell": {"a": 4.522, "c": 9.09}, "sites": [["Sc", "4c", 0, 0.5, 0], ["Sc", "4e", 0, 0, 0.2452], ["C", "2a", 0, 0, 0], ["O", "2b", 0, 0, 0.5], ["N", "4d", 0, 0.5, 0.25]], "relaxed_in": "r²SCAN", "starting_structure": "a calculated one from the Alexandria database"}, "values": {"filled_shells": {"Sc 3d": {"electrons_per_atom": 1.5, "centre_eV": -2.85, "lower_mark_eV": -6.4, "upper_mark_eV": -1.1}, "C 2p": {"electrons_per_atom": 3.5, "centre_eV": -1.57, "lower_mark_eV": -3.2, "upper_mark_eV": -0.7}, "O 2p": {"electrons_per_atom": 5.0, "centre_eV": -5.19, "lower_mark_eV": -5.7, "upper_mark_eV": -3.9}, "N 2p": {"electrons_per_atom": 4.3, "centre_eV": -2.85, "lower_mark_eV": -4.0, "upper_mark_eV": -1.6}}, "states_at_the_fermi_level_per_eV_per_atom": 0.014, "mean_states_per_eV_per_atom_in_ranges_from_the_fermi_level": {"−1.5 to 0 eV": 0.33, "−0.3 to 0 eV": 0.03, "0 to 0.3 eV": 0.019, "0 to 1.5 eV": 0.088}, "shares_at_the_fermi_level_percent": {"Sc 3d": 50, "C 2p": 34, "N 2p": 11, "O 2p": 2, "the rest": 3}, "states_at_the_fermi_level_per_eV_per_atom_of_its_element": {"Sc 3d": 0.014, "C 2p": 0.038, "O 2p": 0.002, "N 2p": 0.006}}, "ground_state": {"method": "r²SCAN", "program": "our DFT code", "energy_above_hull_meV_per_atom": 5, "magnetic_order": "none"}, "notes_on_the_results": {"notes": ["Within 1.5 eV of the Fermi level the density of states, per eV and atom and averaged over about 0.1 eV, is highest (0.63) at −1.20 eV. Within 1.5 eV of the Fermi level it is lowest (0.009) at +0.05 eV.", "The remaining notes are on the crystal's structure and ground state.", "The ground state's bands, in r²SCAN, touch or overlap only slightly, and that functional can close a real gap."]}, "run_times": {"this_property": ["Our DFT code, r²SCAN single point with density of states (8 atoms, 9×9×9 k-mesh, 16×16×16 k-mesh for the density of states): 11 s on 16 vCPUs (AMD EPYC)."]}}